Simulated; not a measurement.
{"material": "amorphous In₂O₃", "defect": "holes trapped by the film itself, singly and as a closed-shell pair", "method": "These results are calculated by density functional theory, in the hybrid HSE06 unless a key names another functional. The film is modelled by 6 periodic cells, with no surface, which were chosen from 8 for a low energy and a wide gap. First the learned potential PET-MAD-S 1.6 quenched them from the melt at about 60 K/ps, with springs to keep hot anions from pairing. r²SCAN then aged each by keeping whichever of over 100 local disturbances lowered it, and r²SCAN+rVV10 relaxed it to zero stress. Plain r²SCAN then relaxed its atoms once more. Each site is one cell, with the deepest trap that was found in it at each charge. A pair can lie elsewhere than a single carrier, or switch several bonds, so U needn't be one trap's. Our plane-wave PAW DFT code relaxed each charge at fixed volume and spin, first in r²SCAN (500 eV) from distorted starts and from the neighbouring charges' structures, and then in HSE06 (450 eV) from the best of those, at the k-point (¼, ¼, ¼), with Γ too for the band edges. Spin–orbit coupling and zero-point motion are left out. Charged cells have Kumagai and Oba's correction, and vertical levels that of Gake et al., both in our own code, with the film's dielectric constants from perturbation theory in r²SCAN, at Γ in one to three of its cells.", "known_error": "In our tests, mostly on vacancies, H and main-group guests in oxides and nitrides, a site's thermodynamic level in HSE06 moved by 0.05 eV in VASP at the same structures (root mean square), by 0.2 in a cell four times as large, and by 0.2 with 60% more starts, which moved a mean of six sites by 0.1. Most hardly moved, and a few by 1 eV or more. Those starts moved HSE06's vertical levels by 0.4 eV, and formation energies in both HSE06 and r²SCAN by 0.2, apart from two sites in Si₃N₄. Where we compared them, HSE06's gaps of such cells lay from about 1.5 eV under measured ones (SiO₂ and AlN) to about 1 over (Nb₂O₅), so whether a level near an edge is in a real film's gap isn't settled.", "check_against_measurements": "In HSE06, eleven vertical levels in amorphous oxides were 0.9 eV from measured absorption, photoemission and detrapping energies (root mean square), which misses our bar of 0.6, though an absorption also has the attraction that these leave out. The error in a change was 1.2 eV, against 2.1 for predicting none. HSE06's thermodynamic levels in two silicate glasses failed against redox potentials in melts: under 80% of pairs were in order, and changes were worse than predicting none. A melt compensates each charge and these cells don't, and the errors follow the defect's charge, by about 1 eV for each unit.", "definitions": "A level is the Fermi level at which two relaxed charges are equal in energy, whatever barrier lies between them. A vertical level keeps the atoms of its first charge, and has no attraction between electron and hole. Each method's edges are its own highest filled and lowest empty levels of the same cell with nothing added. They can be tail states, and they and the film's own traps can lie on the miscoordinated atoms that a fast quench leaves. U is the level at which a charge gains an electron less that at which it loses one. A carrier counts as spread if under about half of it lies in a sphere of 15 atoms' volume. So small a cell can't hold a shallow, hydrogen-like state. A state with no unpaired electron is spin-restricted. Each method has its own state of each charge, which is the lowest that it found, except that one with a spread carrier has to be 0.7 eV lower to count. Charges that weren't tried can be lower, as the film itself can trap further carriers. A bond is any contact within 0.45 Å of the covalent radii's sum that no third atom bridges at over 80°. An atom's spin or share is that in its Voronoi cell.", "charges_tried": ["+2", "+1", "0"], "site": "6 of 6", "the_host_cells_atoms_by_number_of_bonds_in_r2scan": {"In": {"4": 2, "5": 14, "6": 26}, "O": {"3": 18, "4": 45}}, "structure_before_relaxing_made_from_the_r2scan_host": {"lattice_angstrom": [[11.259, -0.035, -0.654], [-0.027, 11.028, 0.091], [-0.638, 0.089, 11.024]], "positions_angstrom": {"In1": [0.72, 10.88, 9.2], "In2": [7.15, 8.45, 10.65], "In3": [4.49, 6.58, 10.65], "In4": [0.12, 1.04, 3.7], "In5": [6.17, 4.48, 4.5], "In6": [6.63, -0.08, 4.91], "In7": [7.61, 6.42, 7.94], "In8": [10.41, 7.83, 2.29], "In9": [1.18, 4.99, 9.66], "In10": [8.27, 10.17, 2.39], "In11": [10.81, 8.02, 9.07], "In12": [3.63, 9.6, 10.62], "In13": [7.71, 7.74, 4.87], "In14": [8.23, 2.53, 2.06], "In15": [1.79, 7.67, 4.61], "In16": [1.99, 6.27, 1.59], "In17": [2.97, 4.67, 5.1], "In18": [6.49, 0.82, 10.46], "In19": [0.87, 2.53, 6.79], "In20": [9.32, 2.75, 8.66], "In21": [5.06, 8.12, 2.64], "In22": [4.71, 7.29, 5.83], "In23": [-0.7, 5.95, 6.53], "In24": [1.87, 10.05, 2.02], "In25": [1.62, 2.41, 0.79], "In26": [3.01, 10.61, 6.04], "In27": [4.08, 4.63, 8.11], "In28": [4.63, 3.55, 1.15], "In29": [5.5, 9.62, 8.06], "In30": [9.04, 2.07, 5.19], "In31": [2.17, 7.76, 7.84], "In32": [10.31, 10.77, -0.1], "In33": [6.56, 4.09, 10.12], "In34": [7.63, 5.96, 1.83], "In35": [10.71, 9.65, 5.24], "In36": [3.25, 1.99, 3.69], "In37": [8.71, 10.1, 7.73], "In38": [10.16, 5.12, -0.29], "In39": [6.27, 1.98, 7.12], "In40": [0.11, 4.35, 3.65], "In41": [3.28, 1.84, 8.97], "In42": [5.28, 0.47, 1.94], "O43": [10.8, 5.76, 1.65], "O44": [1.98, 3.65, 8.28], "O45": [2.46, 2.71, 5.44], "O46": [6.4, 7.57, 1.16], "O47": [0.03, 9.66, 11.04], "O48": [4.36, 3.42, 9.99], "O49": [8.71, 8.06, 8.79], "O50": [2.01, 0.73, 7.52], "O51": [0.33, 6.61, 8.25], "O52": [1.97, 5.71, 3.6], "O53": [1.72, 1.25, 10.27], "O54": [8.78, 3.69, 0.42], "O55": [10.75, 9.52, 7.48], "O56": [9.86, 0.67, 8.89], "O57": [3.73, 7.26, 1.06], "O58": [8.85, 0.79, 0.81], "O59": [7.88, 0.71, 6.55], "O60": [6.47, 7.98, 6.83], "O61": [3.58, 1.78, 1.6], "O62": [7.17, 2.28, 9.05], "O63": [5.83, 5.66, 8.89], "O64": [2.01, 9.12, 9.42], "O65": [6.0, 6.63, 4.13], "O66": [10.35, 10.03, 3.13], "O67": [0.6, 0.63, 1.64], "O68": [1.29, 2.82, 2.88], "O69": [7.2, 10.22, 9.25], "O70": [0.07, 6.41, 10.91], "O71": [4.99, 0.82, 3.92], "O72": [8.54, 7.45, 2.99], "O73": [7.96, 0.91, 3.56], "O74": [4.39, 3.87, 3.46], "O75": [1.46, 9.16, 6.14], "O76": [-1.11, 3.02, 7.43], "O77": [10.92, 0.86, 5.14], "O78": [4.58, 0.19, 9.49], "O79": [11.7, 4.45, 5.03], "O80": [3.84, 8.84, 7.1], "O81": [8.66, 9.43, 5.66], "O82": [3.89, 9.91, 1.58], "O83": [-0.4, 3.61, 10.58], "O84": [6.63, 9.36, 3.66], "O85": [3.76, 8.4, 4.26], "O86": [5.19, 0.07, 6.49], "O87": [10.0, 2.68, 3.29], "O88": [10.95, 7.44, 4.43], "O89": [6.58, 10.27, 0.96], "O90": [7.65, 4.31, 3.07], "O91": [8.5, 6.41, -0.04], "O92": [9.36, 9.09, 0.81], "O93": [2.63, 6.5, 6.2], "O94": [7.21, 3.11, 5.65], "O95": [1.22, 8.18, 2.58], "O96": [2.67, 4.4, 0.62], "O97": [8.54, 6.17, 6.06], "O98": [4.43, 2.69, 7.41], "O99": [2.13, 0.1, 3.97], "O100": [5.13, 8.39, 9.74], "O101": [6.36, 2.08, 1.05], "O102": [3.0, 6.17, 9.16], "O103": [8.54, 4.75, 8.85], "O104": [4.83, 5.14, 6.11], "O105": [6.05, 4.98, 0.72]}}, "gap_in_hse06_ev": 1.91, "gap_in_r2scan_ev": 0.88, "levels": [{"charges": "+2/+1", "above_valence_edge_in_hse06_ev": 1.1, "below_conduction_edge_in_hse06_ev": 0.81, "above_valence_edge_in_r2scan_ev": 0.06}, {"charges": "+1/0", "above_valence_edge_in_hse06_ev": 0.76, "below_conduction_edge_in_hse06_ev": 1.15, "above_valence_edge_in_r2scan_ev": 0.08}, {"charges": "+2/0", "above_valence_edge_in_hse06_ev": 0.93, "below_conduction_edge_in_hse06_ev": 0.98, "above_valence_edge_in_r2scan_ev": 0.07}], "vertical_levels": [{"from_charge": "+1", "to_charge": "0", "above_valence_edge_in_hse06_ev": 2.4, "below_conduction_edge_in_hse06_ev": -0.49, "notes_on_hse06": ["Here it lies within the conduction band."]}], "u_by_charge_in_hse06_ev": {"+1": -0.34}, "states_in_hse06": [{"charge": "+2", "unpaired_electrons": 0, "carriers": "bound", "lowest_of_the_charges_tried_at_fermi_levels": "below 0.93 eV", "correction_included_in_hse06_ev": 0.39, "new_bonds_between_anions": ["O72–O88 at 1.47 Å"], "trapped_pairs": [{"what": "two holes, in a new bond", "mainly_on": [{"atom": "O72", "bonds": "O at 1.47, In at 2.14, In at 2.26 Å"}, {"atom": "O88", "bonds": "O at 1.47, In at 2.42, In at 2.49, In at 2.52 Å"}]}], "unpaired_electrons_tried_in_either_method": [0], "starts": {"HSE06": 2, "r²SCAN": 11}, "largest_force_ev_per_angstrom": 0.012, "relaxed_positions_of_atoms_that_moved_over_0.15_angstrom": {"In8": [10.39, 7.69, 1.66], "In10": [8.36, 10.35, 2.41], "In11": [10.65, 7.92, 8.95], "In23": [-0.92, 5.49, 6.76], "In24": [2.09, 10.04, 2.39], "In33": [6.34, 3.91, 10.17], "In34": [7.66, 5.76, 1.68], "O43": [11.06, 5.63, 1.54], "O46": [6.66, 7.54, 1.27], "O47": [-0.2, 9.56, 10.85], "O49": [8.54, 8.01, 8.83], "O54": [8.57, 4.01, 0.5], "O58": [8.95, 0.96, 0.73], "O66": [10.35, 10.2, 3.21], "O67": [0.76, 0.49, 1.69], "O72": [9.47, 7.32, 3.56], "O75": [1.32, 9.05, 6.05], "O76": [-1.14, 3.29, 7.37], "O84": [6.82, 9.3, 3.62], "O88": [10.61, 7.33, 4.49], "O91": [8.99, 6.72, 0.34], "O92": [9.32, 9.28, 0.84], "O99": [2.19, 0.13, 4.12], "O103": [8.67, 4.83, 8.82]}}, {"charge": "+1", "unpaired_electrons": 1, "carriers": "bound", "correction_included_in_hse06_ev": 0.11, "atoms_with_most_spin": [{"atom": "O48", "spin": 0.58, "bonds": "In at 2.19, In at 2.22, In at 2.27 Å"}, {"atom": "O98", "spin": 0.41, "bonds": "In at 2.02, In at 2.11, In at 2.12 Å"}], "other_minima": [{"uncorrected_energy_over_this_in_hse06_ev": 0.1, "unpaired_electrons": 1}, {"uncorrected_energy_over_this_in_hse06_ev": 0.26, "unpaired_electrons": 1}], "unpaired_electrons_tried_in_either_method": [1], "starts": {"HSE06": 6, "r²SCAN": 12}, "largest_force_ev_per_angstrom": 0.019, "relaxed_positions_of_atoms_that_moved_over_0.15_angstrom": {"In28": [4.66, 3.61, 1.4], "In34": [7.64, 5.84, 1.73], "O48": [4.54, 3.35, 9.74], "O54": [8.71, 3.85, 0.52], "O72": [8.6, 7.17, 3.01], "O90": [7.42, 4.24, 2.99], "O98": [4.53, 2.71, 7.58], "O105": [5.97, 4.91, 0.55]}}, {"charge": "0", "unpaired_electrons": 0, "lowest_of_the_charges_tried_at_fermi_levels": "above 0.93 eV", "unpaired_electrons_tried_in_either_method": [0], "starts": {"HSE06": 2, "r²SCAN": 3}, "largest_force_ev_per_angstrom": 0.011}]}